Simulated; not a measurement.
{"formula": "PtSiS", "space_group": "Pca2_1", "property": "relaxed structure and formation energy", "method": {"name": "r²SCAN", "program": "our DFT code", "known_error": "On compounds other than oxides and halides in our tests, it missed measured formation enthalpies by 0.06 eV per atom and volumes by 1.6% on average. Its competing phases and elements may have used one too. Put on one zero, their energies agreed within 0.13 meV per atom in nine of ten, but about one magnetic run in fifty ended in another state."}, "notes": ["A learned potential took the relaxation's first steps, and DFT finished it. No distortion of lower symmetry was looked for, except any that an order of spins or orbitals brings, so the crystal may be unstable against one.", "The values with spin–orbit coupling rest on a further run, with no atom moved. All the others leave it out. In our tests on six compounds, our DFT code and VASP differed by 0.01 eV per atom on average in the coupling's effect on the formation energy.", "The hull is built from a list of measured and predicted phases of these elements, in the same method. Most of those were relaxed by a learned potential and then loosely by DFT, which in a few left the potential's cell as it was.", "In our tests the cohesive energies of 22 transition metals missed by 0.4 eV per atom on average, and a compound carries its elements' errors in proportion.", "The formation energy is relative to fcc Pt, diamond Si and orthorhombic S₈.", "The gap in r²SCAN is typically 20 to 30% too narrow, by our tests."], "structure": {"cell": {"a": 5.799, "b": 5.886, "c": 5.746}, "sites": [["Pt", "4a", 0.0119, 0.2383, 0], ["Si", "4a", 0.1074, 0.1322, 0.3893], ["S", "4a", 0.1112, 0.6408, 0.1032]], "relaxed_in": "r²SCAN", "before_relaxation": {"source": "a calculated one from the Alexandria database", "space_group": "Pca2_1", "cell": {"a": 5.827, "b": 5.906, "c": 5.777}, "sites": [["Pt", "4a", 0.0109, 0.2398, 0], ["Si", "4a", 0.108, 0.132, 0.389], ["S", "4a", 0.1113, 0.641, 0.1038]]}}, "values": {"formation_energy_eV_per_atom": -0.83, "energy_above_hull_meV_per_atom": 0, "cohesive_energy_eV_per_atom": 5.26, "band_gap_eV": 1.45, "gap_is_direct": false, "least_direct_gap_eV": 1.91, "density_g_per_cm3": 8.64, "volume_Å3_per_atom": 16.34, "magnetic_order": "none", "formation_energy_with_spin_orbit_eV_per_atom": -0.816, "band_gap_with_spin_orbit_eV": 1.44, "least_direct_gap_with_spin_orbit_eV": 1.84, "dimensions_of_bonding": 3, "is_polar": true, "nearest_neighbours_Å": {"Si–S": 2.21, "Pt–Si": 2.37}, "neighbours": {"Pt": "3 Si (1 at 2.37, 1 at 2.38 and 1 at 2.39 Å) and 3 S (1 at 2.49, 1 at 2.50 and 1 at 2.51 Å)", "Si": "1 S at 2.21 Å and 3 Pt (1 at 2.37, 1 at 2.38 and 1 at 2.39 Å)", "S": "1 Si at 2.21 Å and 3 Pt (1 at 2.49, 1 at 2.50 and 1 at 2.51 Å) [SSiPt₃ tetrahedron, angles 100 to 115°]"}, "shortest_distances_of_other_pairs_Å": {"Si–Si": 3.29, "Pt–Pt": 3.98}, "lowest_mixture_of_other_formulas": [{"formula": "Pt2Si", "space_group": "I4/mmm", "share_of_atoms": 0.5, "formation_energy_eV_per_atom": -0.769, "structure_is_from": "the Materials Project"}, {"formula": "SiS2", "space_group": "Ibam", "share_of_atoms": 0.5, "formation_energy_eV_per_atom": -0.759, "structure_is_from": "the Materials Project"}], "energy_above_that_mixture_meV_per_atom": -66}, "notes_on_the_results": {"notes": ["Through its 3 S, Pt shares corners with 6 Pt (Pt–S–Pt 114 to 115°). That count leaves out Si.", "Another structure of this formula, one built by analogy with a form of PtSiTe, in space group Pbca, lies 5 meV per atom above the crystal, which counts as a tie, and its volume is about 2% larger.", "The relaxed crystal is itself among the listed phases, one built by analogy with a form of PtGeS.", "No moments survive from a start with parallel spins.", "The band gap is indirect, from a point near k = (0.42, 0.41, 0) to a point near k = (0.37, 0.5, 0.35). The least direct gap lies at a point near k = (0.33, 0.47, 0.33). Here k is in the reciprocal axes of the conventional cell."]}, "run_times": {"relaxation_and_ground_state": ["The learned potential PET-MAD, first guess at the structure, which DFT may not use (12 atoms): 12 s on 4 vCPUs (AMD EPYC).", "Our DFT code, r²SCAN single point, 3 runs (12 atoms): from 7 s (36 k-points) to 25 s (200 k-points) on 4 vCPUs (AMD EPYC), summing to 50 s.", "Our DFT code, r²SCAN relaxation (12 atoms, 54 k-points, 6 steps): 25 s on 4 vCPUs (AMD EPYC).", "Our DFT code, r²SCAN single point with band energies, 6 runs (12 atoms, 54 k-points): from 13 s (bands at 10 k-points) to 22 s (bands at 20 k-points) on 4 vCPUs (AMD EPYC), summing to 1.9 min.", "Our DFT code, r²SCAN+SOC single point with band energies (12 atoms, 36 k-points, bands at 17 k-points): 11 s on 16 vCPUs (AMD EPYC).", "Together these used 16 vCPU-minutes."]}}